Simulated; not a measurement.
{"formula": "SiTe2", "space_group": "Ibam", "property": "effective masses", "method": {"name": "r²SCAN+rVV10 without spin–orbit coupling or phonons, as the bare bands' conductivity masses, averaged over each edge's carriers at 300 K", "program": "The DFT code and BoltzTraP2 26.3.1"}, "notes": ["A carrier's mass is the harmonic mean over directions.", "The distance to the next band is the least at one k-point, among the states within 0.1 eV of the edge.", "Spin–orbit coupling on its heavy atoms can change the masses markedly.", "Coordinates of k are in the reciprocal axes of the conventional cell.", "The remaining notes are on the crystal's structure and ground state.", "The ground state's two gaps alone don't show whether spin–orbit coupling has inverted the bands.", "With spin–orbit coupling a gap in r²SCAN+rVV10 is usually too narrow, unless the bands are inverted, so it needn't be nearer the real one than the gap without."], "caution": "Some of these results are doubtful; see the notes after them.", "values": {"electron_mass_mₑ": 0.39, "electron_masses_by_direction_mₑ": {"along b": 0.33, "along c": 0.41, "along a": 0.45}, "electron_density_of_states_mass_mₑ": 0.39, "effective_density_of_conduction_states_at_300_K_per_cm3": 6e+18, "conduction_bottom_at": "zone-boundary point k = (0, 1, 0)", "distance_to_the_next_conduction_band_eV": 2.06, "hole_mass_mₑ": 0.89, "hole_masses_by_direction_mₑ": {"along b": 0.74, "along c": 0.86, "along a": 1.2}, "hole_density_of_states_mass_mₑ": 1.7, "effective_density_of_valence_states_at_300_K_per_cm3": 5.4e+19, "valence_top_at": "near k = (0.7, 0, 0)", "distance_to_the_next_valence_band_eV": 0.34}, "structure": {"cell": {"a": 6.791, "b": 9.486, "c": 6.438}, "sites": [["Si", "4a", 0, 0, 0.25], ["Te", "8j", 0.2185, 0.1326, 0]], "relaxed_in": "r²SCAN+rVV10", "starting_structure": "a calculated one from the Alexandria database"}, "ground_state": {"method": "r²SCAN+rVV10", "program": "dft", "energy_above_hull_meV_per_atom": 32, "magnetic_order": "none"}, "notes_on_the_results": {"notes": ["HSE06 puts the valence top at Γ, so the holes' masses may differ from these.", "With spin–orbit coupling the valence top is at Γ, so the holes' masses may differ from these.", "The gap of these bands, 0.36 eV, is well under HSE06's with spin–orbit coupling, 0.60, so their edges may be other states than the real ones, or have other shapes.", "The remaining notes are on the crystal's structure and ground state.", "The crystal's relaxation moved far from the starting structure.", "The crystal lies 32 meV per atom above another structure of this formula, one built by analogy with a form of SiS₂, in space group P2_1/c, whose strongest bonds, judged by their lengths, form a three-dimensional network.", "In r²SCAN+rVV10, a gap as narrow as this crystal's is often half the real one, or less."], "on_the_method": {"known_error": "These bands' gap is far from HSE06's, which our tests don't cover, and a light band's mass can then be off by a factor of two or more."}}, "run_times": {"this_property": ["r²SCAN+rVV10 single point with band energies, 3 runs (6 atoms, 5×5×5 k-mesh): from 9 s (bands at 1 k-point) to 14 s (bands at 54 k-points) on 4 vCPUs (AMD EPYC), summing to 34 s.", "r²SCAN+rVV10 single point with band energies, 4 runs (6 atoms, 5×5×5 k-mesh): from 7 s (bands at 256 k-points) to 14 s (bands at 230 k-points) on 16 vCPUs (AMD EPYC), summing to 38 s.", "BoltzTraP2, band interpolation and Boltzmann transport (6 atoms, 3 bands, 564 irreducible k-points): 23 s on 4 vCPUs (Intel Xeon).", "Together these used 14 vCPU-minutes."]}}